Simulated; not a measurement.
{"formula": "MoCrRh4", "space_group": "Amm2", "property": "orbital make-up of the electronic states", "method": {"name": "r²SCAN, with Löwdin's projections of the states", "program": "our DFT code", "known_error": "In our tests on 61 crystals, our DFT code and VASP agreed within 0.05 eV on a centre and 1 point on a share nine times in ten, but another choice of orbitals often changes a share by 10 to 60% of itself, and typically moves a centre by 0.1 eV, or by 0.3 for an early metal's d and 0.7 for a metal's p."}, "notes": ["Our DFT code projects the states on free atoms' orbitals, made orthogonal by Löwdin's method, and our own script averages over energy, so counts and shares are approximate.", "A shell's centre is the mean energy of the middle 80% of its filled states, over all its element's atoms, and its marks are the means around their 10% and 90% points. Its count includes its share of the bonds, so a formally empty shell has one too.", "Energies are from the Fermi level, and states are counted down to −12 eV, or −17 for Mo 4d and Cr 3d. A shell may have gaps between its marks, so its centre is a mean and needn't be a level. Weight in a distant band can pull a mark far out, and the centre too.", "Densities of states are of both spins, and are converged to about 5%, except beside narrow peaks and in dips. Those at the Fermi level are averaged over about 0.1 eV, so beside a steep edge they take in its tail.", "The rest of the states lies in shells that aren't named, such as most elements' outer s, or in no orbital, as between the atoms. Most metals' empty p shells aren't projected on, so their neighbours' counts and shares take in part of that weight.", "The remaining notes are on the crystal's structure and ground state.", "r²SCAN puts the magnetic metals Cr, Fe and Co too low in energy beside many of their compounds, so one that has been made can seem unstable, most of all where that element is among its competing phases.", "r²SCAN can give a metal moments that are too large, or that the real one lacks, and can choose the wrong order."], "structure": {"cell": {"a": 4.333, "b": 2.731, "c": 14.056}, "sites": [["Mo", "2a", 0, 0, 0], ["Cr", "2b", 0.5, 0, 0.2223], ["Rh", "2a", 0, 0, 0.3352], ["Rh", "2a", 0, 0, 0.6697], ["Rh", "2b", 0.5, 0, 0.5569], ["Rh", "2b", 0.5, 0, 0.8858]], "relaxed_in": "r²SCAN", "starting_structure": "a calculated one from the Alexandria database"}, "values": {"filled_shells": {"Mo 4d": {"electrons_per_atom": 5.1, "centre_eV": -2.95, "lower_mark_eV": -5.4, "upper_mark_eV": -0.6}, "Cr 3d": {"electrons_per_atom": 4.9, "centre_eV": -2.18, "lower_mark_eV": -4.6, "upper_mark_eV": -0.6}, "Rh 4d": {"electrons_per_atom": 8.2, "centre_eV": -3.06, "lower_mark_eV": -5.3, "upper_mark_eV": -0.8}}, "states_at_the_fermi_level_per_eV_per_atom": 0.89, "mean_states_per_eV_per_atom_in_ranges_from_the_fermi_level": {"−1.5 to 0 eV": 1.21, "−0.3 to 0 eV": 1.02, "0 to 0.3 eV": 0.81, "0 to 1.5 eV": 0.83}, "shares_at_the_fermi_level_percent": {"Rh 4d": 64, "Cr 3d": 15, "Mo 4d": 13, "the rest": 8}, "states_at_the_fermi_level_per_eV_per_atom_of_its_element": {"Mo 4d": 0.67, "Cr 3d": 0.81, "Rh 4d": 0.86}}, "ground_state": {"method": "r²SCAN", "program": "our DFT code", "energy_above_hull_meV_per_atom": 57, "magnetic_order": "antiferromagnetic"}, "notes_on_the_results": {"notes": ["Within 1.5 eV of the Fermi level the density of states, per eV and atom and averaged over about 0.1 eV, is highest (1.56) at −1.40 eV. Within 1.5 eV of the Fermi level it is lowest (0.67) at +1.45 eV."]}, "run_times": {"this_property": ["Our DFT code, r²SCAN single point with density of states (12 atoms, 320 k-points, 2,250-point k-mesh for the density of states, spin-polarised): 2.5 min on 16 vCPUs (AMD EPYC)."]}}